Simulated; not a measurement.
{"formula": "Mg2Mn3O8", "space_group": "R3m", "property": "magnetic ground state among collinear orders", "method": {"name": "r²SCAN+U (U = 1.7 eV on Mn)", "program": "dft", "known_error": "On oxides and halides with a U in our tests, it told rightly whether a magnet has a net moment or is an antiferromagnet in 158 of 184, missed measured ordered moments by 0.3 μB on average, and gave an order to 10 of 11 that really have none. Its competing phases and elements may have used any of our builds. Put on one zero, their energies agreed within 0.13 meV per atom in nine of ten, but about one magnetic run in fifty ended in another state."}, "notes": ["The moments are spins alone, and a site's is that within a sphere whose radius is about 0.4 of its atom's shortest bond.", "A label such as O1 counts that element's sites, in the structure's order.", "In our tests on oxides, the gap in r²SCAN with a U missed measured ones by 0.5 eV on average, and was about as often too wide as too narrow."], "caution": "Some of these results are doubtful; see the notes after them.", "values": {"magnetic_order": "ferromagnetic", "kind_of_order_is_decided_in_this_method": false, "net_moment_μB_per_formula_unit": 9.0, "magnetisation_T": 0.75, "site_moments_μB": {"Mn": 2.63, "O1": -0.04, "O2": -0.09}, "list_of_orders": [{"order": "spins opposed in none of the Mn–Mn pairs at 2.82 Å, none at 2.94 Å and all at 5.13 Å", "energy_meV_per_magnetic_atom": -0.1}, {"order": "parallel spins", "energy_meV_per_magnetic_atom": 0}, {"order": "spins opposed in none of the Mn–Mn pairs at 2.82 Å, 2/3 at 2.94 Å and 2/3 at 5.13 Å", "energy_meV_per_magnetic_atom": 1.3}, {"order": "spins opposed in none of the Mn–Mn pairs at 2.82 Å, 2/3 at 2.94 Å and 1/3 at 5.13 Å", "energy_meV_per_magnetic_atom": 1.5}]}, "structure": {"cell": {"a": 5.761, "c": 14.565}, "sites": [["Mg", "3a", 0, 0, 0], ["Mg", "3a", 0, 0, 0.38], ["Mn", "9b", 0.1633, 0.8367, 0.8345], ["O", "3a", 0, 0, 0.2384], ["O", "3a", 0, 0, 0.7658], ["O", "9b", 0.1514, 0.8486, 0.0934], ["O", "9b", 0.1832, 0.8168, 0.5696]], "relaxed_in": "r²SCAN+U (U = 1.7 eV on Mn)", "starting_structure": "a calculated one from the Alexandria database"}, "ground_state": {"method": "r²SCAN+U", "program": "dft", "energy_above_hull_meV_per_atom": 62}, "notes_on_the_results": {"notes": ["By their coarse meshes of k-points, the list's energies can be several meV off.", "The crystal lies 62 meV per atom above another structure of this formula, one built by analogy with a form of Ca₂Pt₃O₈, in space group R-3m.", "The magnetic order is undecided, since the lowest states are too close to rank with confidence. One of them has opposed spins and no net moment, and the values are for another.", "No state is clearly lower than this one, of those found from ten collinear starts. The list's distances and energies, per Mn, are from rougher runs with fewer k-points, on the structure relaxed from parallel spins. With the full k-points, and relaxed only where that promised a gain, the best other state lies 0.1 meV per Mn lower. That is so slight that parallel spins are shown by convention. The gap depends on the order: in r²SCAN+U and on the same k-points, another state, with opposed spins and no net moment, has a gap that is 0.24 eV wider. In the rougher runs, an opposed order at +1.5 meV per Mn has a gap in r²SCAN+U that is 0.31 eV wider than parallel spins'. The list leaves out further states, from +16.6 up."]}}